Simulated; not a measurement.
{"formula": "C24H26N4O14Zn", "space_group": "P-1", "property": "orbital make-up of the electronic states", "method": {"name": "r²SCAN+rVV10, with Löwdin's projections of the states", "program": "our DFT code", "known_error": "In our tests on 61 crystals, our DFT code and VASP agreed within 0.05 eV on a centre and 1 point on a share nine times in ten, but another choice of orbitals often changes a share by 10 to 60% of itself, and typically moves a centre by 0.1 eV, or by 0.3 for an early metal's d and 0.7 for a metal's p."}, "notes": ["Our DFT code projects the states on free atoms' orbitals, made orthogonal by Löwdin's method, and our own script averages over energy, so counts and shares are approximate.", "A shell's centre is the mean energy of the middle 80% of its filled states, over all its element's atoms, and its marks are the means around their 10% and 90% points. Its count includes its share of the bonds, so a formally empty shell has one too.", "In our tests against measurement (in arXiv:1505.05245 and arXiv:2007.11150), r²SCAN put the d states of Zn and Cd 1.6 to 3.2 eV too high.", "Energies are from the valence-band top, and states are counted down to −12 eV, or −17 for Zn 3d. A shell may have gaps between its marks, so its centre is a mean and needn't be a level. Weight in a distant band can pull a mark far out, and the centre too.", "The shares of the highest filled and the lowest empty state are means over any states that are degenerate with them. Those within 0.3 eV can differ, since a flatter band nearby can outweigh that state.", "The rest of the states lies in shells that aren't named, such as most elements' outer s, or in no orbital, as between the atoms. Most metals' empty p shells aren't projected on, so their neighbours' counts and shares take in part of that weight."], "caution": "Some of these results are doubtful; see the notes after them.", "values": {"filled_shells": {"N 2p": {"electrons_per_atom": 2.2, "centre_eV": -7.47, "lower_mark_eV": -10.3, "upper_mark_eV": -3.9}, "H 1s": {"electrons_per_atom": 0.6, "centre_eV": -6.13, "lower_mark_eV": -9.7, "upper_mark_eV": -3.4}, "Zn 3d": {"electrons_per_atom": 10.0, "centre_eV": -3.84, "lower_mark_eV": -5.3, "upper_mark_eV": -2.0}, "C 2p": {"electrons_per_atom": 2.7, "centre_eV": -4.9, "lower_mark_eV": -9.6, "upper_mark_eV": -1.2}, "O 2p": {"electrons_per_atom": 4.7, "centre_eV": -3.43, "lower_mark_eV": -7.9, "upper_mark_eV": -0.7}}, "shares_within_0.3_eV_of_the_valence_band_top_percent": {"O 2p": 60, "C 2p": 25, "Zn 3d": 10, "N 2p": 3, "the rest": 2}, "shares_within_0.3_eV_of_the_conduction_band_bottom_percent": {"O 2p": 43, "C 2p": 28, "N 2p": 25, "the rest": 3}, "shares_of_the_highest_filled_state_percent": {"O 2p": 59, "C 2p": 26, "Zn 3d": 10, "N 2p": 3, "the rest": 2}, "shares_of_the_lowest_empty_state_percent": {"O 2p": 42, "C 2p": 31, "N 2p": 25, "the rest": 2}}, "structure": {"cell": {"a": 6.929, "b": 6.658, "c": 15.133, "alpha": 98.99, "beta": 91.06, "gamma": 113.67}, "sites": [["N", "2i", 0.1062, 0.2859, 0.8546], ["N", "2i", 0.488, 0.7603, 0.5202], ["H", "2i", 0.0866, 0.7036, 0.5102], ["H", "2i", 0.1363, 0.3154, 0.361], ["H", "2i", 0.1724, 0.8064, 0.3411], ["H", "2i", 0.2045, 0.7708, 0.1742], ["H", "2i", 0.179, 0.2371, 0.6026], ["H", "2i", 0.2491, 0.5567, 0.0011], ["H", "2i", 0.3052, 0.8093, 0.036], ["H", "2i", 0.3003, 0.2071, 0.1155], ["H", "2i", 0.4006, 0.8351, 0.8222], ["H", "2i", 0.4277, 0.1938, 0.0272], ["H", "2i", 0.4207, 0.3458, 0.8786], ["H", "2i", 0.3841, 0.1825, 0.3063], ["H", "2i", 0.4828, 0.3296, 0.7154], ["Zn", "1a", 0, 0, 0], ["C", "2i", 0.013, 0.2359, 0.185], ["C", "2i", 0.0371, 0.7739, 0.2953], ["C", "2i", 0.0291, 0.7181, 0.6502], ["C", "2i", 0.0602, 0.7558, 0.2044], ["C", "2i", 0.1194, 0.7583, 0.7378], ["C", "2i", 0.1512, 0.7262, 0.5785], ["C", "2i", 0.1575, 0.2523, 0.6736], ["C", "2i", 0.2986, 0.3166, 0.8264], ["C", "2i", 0.3324, 0.8013, 0.7536], ["C", "2i", 0.3267, 0.3014, 0.736], ["C", "2i", 0.3615, 0.7621, 0.5958], ["C", "2i", 0.4541, 0.7972, 0.6823], ["O", "2i", 0.0883, 0.8478, 0.8918], ["O", "2i", 0.0793, 0.2964, 0.9412], ["O", "2i", 0.2093, 0.308, 0.2022], ["O", "2i", 0.3078, 0.1077, 0.0602], ["O", "2i", 0.3638, 0.6978, 0.0304], ["O", "2i", 0.3338, 0.2321, 0.4652], ["O", "2i", 0.4114, 0.7507, 0.4449]], "relaxed_in": "r²SCAN+rVV10", "starting_structure": "a measured one from the Crystallography Open Database"}, "ground_state": {"method": "r²SCAN+rVV10", "program": "our DFT code", "energy_above_hull_meV_per_atom": 317, "magnetic_order": "none"}, "notes_on_the_results": {"notes": ["What a shell has below the lowest energy that is counted, as in the 2s bands of N, O and F, is left out, so its count can be short. That limit may run through a band here, so the marks and centres of N 2p may depend on it.", "The remaining notes are on the crystal's structure and ground state.", "Its volume ends 8% smaller and its cell's b ends 8% shorter than in the measured structure from which it began. The calculation leaves out thermal and zero-point expansion.", "In our tests on crystals of molecules, so narrow a gap in r²SCAN+rVV10 was typically 25 to 40% narrower than HSE06's, which may itself be too narrow."]}, "run_times": {"this_property": ["Our DFT code, r²SCAN+rVV10 single point with density of states (69 atoms, 60 k-points, 360-point k-mesh for the density of states): 5.2 min on 16 vCPUs (Intel Xeon)."]}}